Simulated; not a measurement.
{"formula": "KAcCu2H6", "space_group": "C2/c", "property": "refractive index and optical absorption", "method": {"name": "r²SCAN by independent particles, moved to HSE06's gap, without excitons, local fields, phonons or spin–orbit coupling", "program": "dft", "known_error": "In our tests on 54 crystals with direct gaps over 1.2 eV, it missed the refractive index measured below the gap by 3% on average, while Abbe numbers were about a quarter too high, and absorption near the edge was often only half the measured."}, "notes": ["The onsets share the error of HSE06's gap. In our tests on 80 compounds of Cu or Ag, HSE06 missed the measured gap by 0.35 eV on average, and was usually too narrow.", "Coordinates of k are in the reciprocal axes of the conventional cell.", "The remaining notes are on the crystal's structure and ground state.", "The gap in r²SCAN is typically 20 to 30% too narrow, by our tests."], "values": {"refractive_index_at_long_wavelengths": 2.12, "electronic_permittivity": 4.48, "refractive_index_at_589_nm": 2.27, "refractive_index_at_589_nm_by_polarisation": {"at 6° from a": 2.23, "along b": 2.26, "nearly perpendicular to the ab plane": 2.31}, "birefringence_at_long_wavelengths": 0.06, "birefringence_at_589_nm": 0.084, "abbe_number": null, "onset_of_direct_absorption_at_1_per_μm_eV": 2.79, "onset_above_band_gap_eV": 0.65, "onset_of_direct_absorption_at_10_per_μm_eV": 3.32, "direct_absorption_at_589_nm_per_μm": 0, "efficiency_of_an_ideal_solar_cell_0.5_μm_thick_by_direct_absorption_percent": 5.9}, "structure": {"cell": {"a": 8.189, "b": 8.476, "c": 8.666, "beta": 102.3}, "sites": [["K", "4e", 0, 0.0818, 0.25], ["Ac", "4e", 0, 0.5741, 0.25], ["Cu", "8f", 0.2252, 0.3417, 0.0958], ["H", "8f", 0.102, 0.2134, 0.9713], ["H", "8f", 0.1622, 0.4862, 0.5341], ["H", "8f", 0.2531, 0.3227, 0.2793]], "relaxed_in": "r²SCAN", "starting_structure": "a calculated one from the Alexandria database"}, "ground_state": {"method": "r²SCAN", "program": "dft", "energy_above_hull_meV_per_atom": 33, "magnetic_order": "none"}, "notes_on_the_results": {"notes": ["Every transition is moved up by 0.69 eV, which makes the least direct gap 2.15 eV, as in HSE06. That is also its band gap.", "The transition across r²SCAN's least direct gap, at the zone-boundary point k = (0, 1, 0), is forbidden or nearly so: its Kane energy 2|p|²/m is under 0.01 eV. The first transition at that point whose mean Kane energy is 1 eV or more lies 1.78 eV higher.", "Direct absorption that is under 1 per μm, but can still matter in a thick piece, begins at the least direct gap of 2.15 eV.", "Some polarisation reaches 1 per μm at 2.77 eV, and at 3.01 eV all of them do, a spread of 0.25 eV. The first polarisation lies at 14° from c and the last along b, 90° apart.", "Up to 9 eV, the mean ε₂, smoothed by 0.1 eV, has peaks of 4.9 at 4.0 eV and 4.6 at 4.8 eV.", "The mean index rises by 0.1588 from 656 to 486 nm, for an Abbe number of 8.0, which doesn't count, since the crystal absorbs at or near those wavelengths.", "Sunlight (AM1.5G) offers 11.6 mA/cm² above the band gap of 2.15 eV, of which a film 500 nm thick on a mirror, with no reflection at its front, absorbs 3.6. With only the radiative loss of a perfect absorber with that gap, a film's efficiency would be 5.9%."]}, "run_times": {"this_property": ["HSE06 single point with band energies (20 atoms, 50 k-points, bands at 4 k-points): 27 s on 32 vCPUs (Intel Xeon).", "r²SCAN single point with independent-particle optics, 2 runs (20 atoms, 72 k-points): 45 s (1 k-point for the optics, 51 empty bands) and 13 min (87 empty bands, k·p interpolation between the k-points) on 4 vCPUs (Intel Xeon).", "Together these used 69 vCPU-minutes."]}}